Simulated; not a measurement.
{"reaction": "[Pb(H₂O)₆]²⁺ + SO₄²⁻ ⇌ [Pb(SO₄)(H₂O)₃] + 3 H₂O", "what": "Binding of SO₄²⁻, to give Pb(II) with 1 × sulfate, at a net charge of 0", "ligand": {"name": "sulfate", "as_a_neutral_molecule": "H₂SO₄", "SMILES_without_its_movable_protons,_and_with_its_donors_numbered": "[O-:1]S([O-:2])(=[O:3])=[O:4]"}, "about": "An equilibrium in water at 25 °C and infinite dilution, of the sort that decides what wet etches, cleans and polishes dissolve and keep in solution. A complex here has one central atom, and is given in its lowest form found, with whatever number of bound waters that has. Ions and ligands are crossed to fill series, so many of these species would really precipitate, polymerise or react further, or form too slowly to be seen, and none of that is considered.", "series": ["Binding of SO₄²⁻, to give M(II) with 1 × sulfate, at a net charge of 0", "Binding of L, with a charge of −2, to give Pb(II) with 1 × L, at a net charge of 0", "Binding of SO₄²⁻, to give Pb(II) with n × sulfate, at a net charge of +2 − 2n"], "method": {"solvent": "There are two models of the water, both inside a continuum. The fuller one gives each solute 12 explicit outer waters, beyond any that are bound to its centre. The other has no outer waters. The continuum has no hydrogen bonds, and hydrates small or highly charged ions too weakly, so without outer waters a reaction that neutralises charge is often too favourable by many powers of ten.", "structures": "The learned potential OrbMol-v2, with a cheap continuum and corrections from DFT, searched the number of bound waters, the donors, the protons' places, the shape and the conformation. The lowest forms were then relaxed in B3LYP-D4 by PySCF, in C-PCM water with SMD's radii, with def2-SVP on H to F, def2-TZVP on heavier atoms (less the main groups' f functions), and diffuse functions on N, chalcogens and halogens. They were ranked by their free energy in ωB97M-V, the main method, less 8 kJ/mol for each bound water, which is our estimate of its gain from outer waters. The lowest was given outer waters, as were any close second and any likely form with one or two more bound waters, which may last only among outer ones. The lowest of those was then taken, by that method and the potential's vibrations, or by DFT's own where those were in doubt. It's used in every method. The model with no outer waters uses the form from which that cluster was begun, which needn't be its own lowest. Except under its clusters, a species is described below as it is with no outer waters.", "outer_waters": "The learned potential searched about 250 arrangements of the outer waters on that form, and B3LYP-D4 relaxed the whole of the likeliest cluster in which the solute keeps its protons and ligands. Its vibrations are from one-sided differences of DFT's forces, less the potential's estimate of their anharmonic error. A solute X has the chemical potential of X(H₂O)₁₂, less that of (H₂O)₁₂ at a twelfth of the liquid's concentration. One minimum so stands for the liquid's many arrangements. Bound waters may come off as it relaxes, which leaves more than 12 outer ones, and those further ones are subtracted at water's own chemical potential. The solute's conformation isn't searched again among the waters, so it may keep an inner hydrogen bond that they would really open. A free ligand, or an ion with only water's ligands, usually has the mean of two or three independent searches. Any CCSD(T) value with outer waters is ωB97M-V's, plus what CCSD(T) changes in the reaction without them, in which each proton is for this counted as H₃O⁺ less H₂O. There is none if a species has another form among the waters.", "free_energies": "All methods share the terms for nuclear motion: a rigid rotor with B3LYP-D4's unscaled harmonic vibrations, from differences of its forces, with Grimme's free-rotor entropy for modes under about 100 cm⁻¹. Small imaginary wavenumbers, which waters' nearly free turns often give, count as real. The terms include the spin's multiplicity and the symmetry number, which for a complex and its clusters is that of its donors on the nearest ideal polyhedron, halved if it's chiral and its ligand isn't. A linear complex has the whole molecule's, if that is larger. Other forms, conformers and orbital degeneracy aren't counted. Solutes are at 1 mol/L, and water is the pure liquid.", "energies": "Final energies are single points by PySCF, in the def2-TZVPD basis with density fitting, in SMD's continuum of water at 25 °C, with SMD18's radii for Br and I and at least 2 Å for each metal. Elements past Kr have def2's scalar-relativistic core potentials, and there is no other relativity, no spin–orbit coupling and no counterpoise correction. The second continuum is C-PCM, with 1.2 times the van der Waals radii (1.32 Å for H, and at least 2.4 Å for metals) and no surface tensions. The values in a vacuum are on the same structures. There most ions with two or more negative charges don't bind their last electrons, which only the basis holds in. CCSD(T) is a composite estimate of its basis limit in a vacuum, with ωB97M-V's solvation energy added: Hartree–Fock in quadruple zeta, MP2's correlation extrapolated from triple and quadruple zeta (both by PySCF), and Psi4's DLPNO-CCSD(T) less its local MP2 in triple zeta, with its normal cut-offs, but for a tight one on pairs and looser ones on triples. The bases are jun-cc-pV(n+d)Z for H, B to F and Al to Cl, cc-pwCVnZ for the d block, and aug-cc-pwCVnZ less its highest diffuse shell for the heavier p block, with core potentials from Cu on. The d block's outer cores and the heavier p block's d shells are correlated, and other cores are frozen. On 14 small reactions of ours, the local approximation was 0.014 eV (0.6% of their mean size) from canonical CCSD(T) on average, and at most 0.04 eV (3%), and bound every complex a little too weakly.", "water": "With outer waters, a water molecule's chemical potential is the step from (H₂O)₁₂ to (H₂O)₁₃, by the means of about 16 searches of each. Without them, it's that of one molecule in the continuum, at 55.34 mol/L.", "properties": "Charges, spins and Wiberg's bond orders are of ωB97M-V's orbitals in SMD, in intrinsic atomic orbitals that are built on the free atoms' Hartree–Fock orbitals. The frontier levels are that calculation's too, where the lowest empty one is often a diffuse state, and the dipole is about the centre of mass.", "tests": "Of 464 species that were searched again with twice the starts, 13 came out over 14 kJ/mol lower with outer waters, which is 2.5 powers of ten in a constant, and 13 as much higher. The largest fall was 25 kJ/mol. Of 925 searches of outer waters on ions that had several, 1 ended over 25 kJ/mol above their middle one, or the lower of two. Such a stray is left out, but wouldn't be noticed in a complex with a ligand, which nearly always has only one. In 189 reactions with no outer waters, ωB97M-V/def2-QZVPPD was 2.9 kJ/mol from the main method on average (4.2% of their free energies' mean size). In 189 reactions with no outer waters, ωB97M-V by Psi4 was 0.9 kJ/mol from the main method on average (1.3% of their free energies' mean size).", "runs": "The runs below include those on rival forms, whose warnings needn't apply to the forms that are used."}, "results": [{"model": "with 12 outer waters", "equation": "[Pb(H₂O)₆]²⁺ + SO₄²⁻ ⇌ [Pb(SO₄)(H₂O)₃] + 3 H₂O", "known_error": "Against 553 binding constants that were measured, or follow from measured constants, ωB97M-V's values with 12 outer waters were 2.5 powers of ten off on average (50% of their mean size), with a mean error of +1.8. The other methods' average misses were: PBE0-D3(BJ) 3.3, r²SCAN-D4 2.9, CCSD(T) 2.5 (on 131). Between like-charged cases that differ only in the ion or the ligand, the 2741 changes were off by 67% of their measured mean size, and 92% of the 1754 of a power of ten or more had the right sign. Within one oxidation state, the 2708 changes were off by 67% of their measured mean size, and 92% of the 1736 of a power of ten or more had the right sign. The check of ωB97M-V, whose marks were 2 powers of ten, 50% and 85%, was missed. For the 270 with a ligand that we class, like this one, as binding by one donor, the mean error was +0.3, with a standard deviation of 1.9. For the 77 with this case's charges, the mean error was +2.1, with a standard deviation of 2.1. For the 24 with this ion, the mean error was +0.6, with a standard deviation of 2.6. For the 24 with this ligand, the mean error was +0.9, with a standard deviation of 1.7.", "scatter": "Independent searches of one solute's outer waters scatter by about 6 kJ/mol, which here is a standard deviation of about 1.4 in the value.", "log₁₀ K of binding": {"ωB97M-V": 3.0, "PBE0-D3(BJ)": 4.6, "r²SCAN-D4": 3.9}, "agreement": "The 3 methods agree in sign, and span 1.6, or 53% of ωB97M-V's value. They share the structures and the model of the water, whose errors aren't in that spread."}, {"model": "with no outer waters", "equation": "[Pb(H₂O)₆]²⁺ + SO₄²⁻ ⇌ [Pb(SO₄)(H₂O)₃] + 3 H₂O", "known_error": "Against 553 binding constants that were measured, or follow from measured constants, ωB97M-V's values with no outer waters were 9.3 powers of ten off on average (185% of their mean size), with a mean error of +9.3. The other methods' average misses were: PBE0-D3(BJ) 10.0, r²SCAN-D4 10.1, LC-ωPBE-D3(BJ) 10.4, CCSD(T) 9.1 (on 188). Between like-charged cases that differ only in the ion or the ligand, the 2741 changes were off by 121% of their measured mean size, and 93% of the 1754 of a power of ten or more had the right sign. Within one oxidation state, the 2708 changes were off by 120% of their measured mean size, and 93% of the 1736 of a power of ten or more had the right sign. The check of ωB97M-V, whose marks were 2 powers of ten, 50% and 85%, was missed. For the 270 with a ligand that we class, like this one, as binding by one donor, the mean error was +6.9, with a standard deviation of 5.1. For the 77 with this case's charges, the mean error was +10.2, with a standard deviation of 3.4. For the 24 with this ion, the mean error was +7.2, with a standard deviation of 5.2. For the 24 with this ligand, the mean error was +8.6, with a standard deviation of 3.5.", "log₁₀ K of binding": {"ωB97M-V": 11.3, "PBE0-D3(BJ)": 12.3, "r²SCAN-D4": 12.2, "LC-ωPBE-D3(BJ)": 12.2, "CCSD(T)": 13.0}, "agreement": "The 5 methods agree in sign, and span 1.7, or 15% of ωB97M-V's value. They share the structures and the model of the water, whose errors aren't in that spread.", "in_another_continuum": {"ωB97M-V in C-PCM": 15.9}}], "free_energy's_parts_kJ_per_mol": {"ωB97M-V energy in a vacuum": -1606.0, "ωB97M-V SMD solvation": 1558.4, "B3LYP-D4 nuclear motion, with spin and symmetry": -16.9, "total with no outer waters": -64.6, "ωB97M-V change to the model with outer waters": 47.3, "total with 12 outer waters": -17.3}, "species": [{"species": "[Pb(H₂O)₆]²⁺", "spin": "singlet", "coordination_number": 6, "shape": "distorted pentagonal pyramidal", "bonds_to_the_centre": [{"donor": "H₂O", "B3LYP-D4_lengths_Å": [2.496, 2.624, 2.641, 2.651, 2.682, 2.748], "ωB97M-V_bond_orders": [0.26, 0.2, 0.2, 0.19, 0.18, 0.15]}], "ωB97M-V_charges_e": {"Pb": 1.35, "H₂O, on average": 0.11}, "most_positive_proton": {"on": "O", "ωB97M-V_charge_e": 0.43, "B3LYP-D4_bond_length_Å": 0.972}, "ωB97M-V_levels_eV": {"highest filled": -10.929, "lowest empty": 0.47}, "ωB97M-V_dipole_D": 7.43, "ωB97M-V_SMD_solvation_energy_kJ_per_mol": -942.1, "CCSD_T1_diagnostic": 0.0107, "B3LYP-D4_zero_point_energy_kJ_per_mol": 370.8, "symmetry_number": 5, "searched": {"relaxations by the learned potential": 264, "constitutions ranked by DFT": 13, "forms that DFT began to relax": 8}, "other_forms": [{"form": "[Pb(H₂O)₅]²⁺", "spin": "singlet", "shape": "square pyramidal", "donors": {"H₂O": 5}, "free_energy_above_it_with_no_outer_waters_kJ_per_mol": {"ωB97M-V": -4.6, "PBE0-D3(BJ)": -6.3, "r²SCAN-D4": -2.1, "LC-ωPBE-D3(BJ)": -7.9}}, {"form": "[Pb(H₂O)₄]²⁺", "spin": "singlet", "shape": "seesaw", "donors": {"H₂O": 4}, "free_energy_above_it_with_no_outer_waters_kJ_per_mol": {"ωB97M-V": -4.3, "PBE0-D3(BJ)": -5.6, "r²SCAN-D4": 0.9, "LC-ωPBE-D3(BJ)": -10.1}}, {"form": "[Pb(H₂O)₃]²⁺", "spin": "singlet", "shape": "trigonal pyramidal", "donors": {"H₂O": 3}, "free_energy_above_it_with_no_outer_waters_kJ_per_mol": {"ωB97M-V": -1.7, "PBE0-D3(BJ)": -2.8, "r²SCAN-D4": 7.3, "LC-ωPBE-D3(BJ)": -9.8}}], "forms_compared_with_outer_waters": {"about": "Each is from its own search, and as DFT left it. Their free energies are by ωB97M-V and the learned potential's vibrations, and are unsure by about 10 kJ/mol. ", "forms": [{"form": "[Pb(H₂O)₆]²⁺", "spin": "singlet", "shape": "pentagonal pyramidal", "donors": {"H₂O": 6}, "free_energy_kJ_per_mol": 0}, {"form": "[Pb(H₂O)₅]²⁺", "spin": "singlet", "shape": "square pyramidal", "donors": {"H₂O": 5}, "free_energy_kJ_per_mol": 2}, {"form": "[Pb(H₂O)₇]²⁺", "spin": "singlet", "shape": "pentagonal bipyramidal", "donors": {"H₂O": 7}, "free_energy_kJ_per_mol": 9}]}, "its_clusters_with_outer_waters": [{"hydrogen_bonds_given_to_the_outer_waters": 11, "hydrogen_bonds_taken_from_them": 6, "ωB97M-V_charge_on_them_e": 0.38, "B3LYP-D4_bonds_to_the_centre_Å": {"H₂O": [2.484, 2.65, 2.679, 2.708, 2.711, 2.745]}, "ωB97M-V_chemical_potential_less_that_with_no_outer_waters_kJ_per_mol": 3.3}, {"its_form_in_this_cluster": {"form": "[Pb(H₂O)₅]²⁺", "spin": "singlet", "shape": "square pyramidal", "donors": {"H₂O": 5}}, "hydrogen_bonds_given_to_the_outer_waters": 10, "hydrogen_bonds_taken_from_them": 4, "ωB97M-V_charge_on_them_e": 0.47, "B3LYP-D4_bonds_to_the_centre_Å": {"H₂O": [2.477, 2.546, 2.612, 2.627, 2.678]}, "ωB97M-V_chemical_potential_less_that_with_no_outer_waters_kJ_per_mol": 5.2}]}, {"species": "SO₄²⁻", "spin": "singlet", "ωB97M-V_most_negative_donor's_charge_e": -1.14, "ωB97M-V_levels_eV": {"highest filled": -9.054, "lowest empty": 1.174}, "ωB97M-V_dipole_D": 0.01, "ωB97M-V_SMD_solvation_energy_kJ_per_mol": -984.4, "CCSD_T1_diagnostic": 0.0166, "B3LYP-D4_zero_point_energy_kJ_per_mol": 39.5, "symmetry_number": 12, "searched": {"relaxations by the learned potential": 176, "constitutions ranked by DFT": 1, "forms that DFT began to relax": 1}, "its_clusters_with_outer_waters": [{"hydrogen_bonds_given_to_the_outer_waters": 0, "hydrogen_bonds_taken_from_them": 10, "ωB97M-V_charge_on_them_e": -0.57, "ωB97M-V_chemical_potential_less_that_with_no_outer_waters_kJ_per_mol": -30.4}, {"hydrogen_bonds_given_to_the_outer_waters": 0, "hydrogen_bonds_taken_from_them": 9, "ωB97M-V_charge_on_them_e": -0.55, "ωB97M-V_chemical_potential_less_that_with_no_outer_waters_kJ_per_mol": -24.2}, {"hydrogen_bonds_given_to_the_outer_waters": 0, "hydrogen_bonds_taken_from_them": 10, "ωB97M-V_charge_on_them_e": -0.57, "ωB97M-V_chemical_potential_less_that_with_no_outer_waters_kJ_per_mol": -30.1}]}, {"species": "[Pb(SO₄)(H₂O)₃]", "spin": "singlet", "coordination_number": 4, "shape": "distorted seesaw", "bonds_to_the_centre": [{"donor": "sulfuryl O of SO₄", "B3LYP-D4_lengths_Å": [2.384], "ωB97M-V_bond_orders": [0.36]}, {"donor": "H₂O", "B3LYP-D4_lengths_Å": [2.499, 2.581, 2.61], "ωB97M-V_bond_orders": [0.28, 0.23, 0.21]}], "ωB97M-V_charges_e": {"Pb": 1.38, "SO₄": -1.58, "H₂O, on average": 0.07}, "most_positive_proton": {"on": "O", "ωB97M-V_charge_e": 0.422, "B3LYP-D4_bond_length_Å": 0.971}, "ωB97M-V_levels_eV": {"highest filled": -10.039, "lowest empty": 0.579}, "ωB97M-V_dipole_D": 21.54, "ωB97M-V_SMD_solvation_energy_kJ_per_mol": -275.8, "CCSD_T1_diagnostic": 0.0154, "B3LYP-D4_zero_point_energy_kJ_per_mol": 239.0, "symmetry_number": 1, "searched": {"relaxations by the learned potential": 660, "constitutions ranked by DFT": 69, "forms that DFT began to relax": 12}, "other_forms": [{"form": "[Pb(SO₄)(H₂O)₄]", "spin": "singlet", "shape": "square pyramidal", "donors": {"sulfuryl O of SO₄": 1, "H₂O": 4}, "free_energy_above_it_with_no_outer_waters_kJ_per_mol": {"ωB97M-V": 9.8, "PBE0-D3(BJ)": 9.9, "r²SCAN-D4": 7.2, "LC-ωPBE-D3(BJ)": 12.7}}, {"form": "[Pb(SO₄)(H₂O)₂]", "spin": "singlet", "shape": "trigonal pyramidal", "donors": {"sulfuryl O of SO₄": 1, "H₂O": 2}, "free_energy_above_it_with_no_outer_waters_kJ_per_mol": {"ωB97M-V": -2.3, "PBE0-D3(BJ)": -5.8, "r²SCAN-D4": 0.4, "LC-ωPBE-D3(BJ)": -7.1}}], "B3LYP-D4_harmonic_wavenumbers_cm⁻¹": "68 90 104 117 128 137 162 180 194 207 217 252 346 353 392 431 436 460 483 530 580 588 599 756 807 864 915 977 1056 1149 1588 1591 1600 3340 3360 3519 3788 3800 3801", "B3LYP-D4_atoms_Å": "Pb 0.000 0.000 0.000; O 2.138 1.620 -2.382; S 2.362 0.147 -2.528; O 2.006 -0.487 -1.193; O 3.758 -0.150 -2.842; O 1.433 -0.398 -3.548; O -0.487 1.781 -1.684; O -0.696 -1.319 -2.107; O 1.701 1.940 0.395; H -1.091 1.466 -2.377; H 0.390 1.908 -2.128; H -1.545 -1.011 -2.461; H -0.013 -1.044 -2.771; H 2.039 2.053 -0.521; H 1.263 2.779 0.612", "forms_compared_with_outer_waters": {"about": "Each is from its own search, and as DFT left it. Their free energies are by ωB97M-V and the learned potential's vibrations, and are unsure by about 10 kJ/mol. ", "forms": [{"form": "[Pb(SO₄)(H₂O)₃]", "spin": "singlet", "shape": "pyramidal, with the ion at the apex", "donors": {"sulfuryl O of SO₄": 1, "H₂O": 3}, "free_energy_kJ_per_mol": 0}, {"form": "[Pb(SO₄)(H₂O)₄]", "spin": "singlet", "shape": "square pyramidal", "donors": {"sulfuryl O of SO₄": 1, "H₂O": 4}, "free_energy_kJ_per_mol": 0}, {"form": "[Pb(SO₄)(H₂O)₅]", "spin": "singlet", "shape": "pentagonal pyramidal", "donors": {"sulfuryl O of SO₄": 1, "H₂O": 5}, "free_energy_kJ_per_mol": 3}]}, "its_clusters_with_outer_waters": [{"hydrogen_bonds_given_to_the_outer_waters": 4, "hydrogen_bonds_taken_from_them": 6, "ωB97M-V_charge_on_them_e": -0.05, "B3LYP-D4_bonds_to_the_centre_Å": {"sulfuryl O of SO₄": [2.443], "H₂O": [2.449, 2.527, 2.604]}, "ωB97M-V_chemical_potential_less_that_with_no_outer_waters_kJ_per_mol": -3.8}], "the_first_cluster's_B3LYP-D4_atoms_Å": "Pb 0.000 0.000 0.000; O 3.212 1.293 -1.779; S 3.059 -0.179 -1.803; O 2.292 -0.611 -0.588; O 4.374 -0.849 -1.798; O 2.272 -0.592 -3.003; O -0.754 1.416 -1.851; O -0.090 -1.627 -2.031; O 1.455 2.034 0.363; H -1.132 0.872 -2.580; H -0.028 1.966 -2.259; H -0.796 -1.259 -2.619; H 0.751 -1.378 -2.484; H 2.192 1.923 -0.274; H 1.030 2.891 0.103; O 1.235 2.921 -2.840; H 1.244 2.979 -3.829; H 2.008 2.372 -2.579; O -0.431 -1.291 -5.874; H -0.854 -1.353 -6.744; H -0.115 -2.214 -5.654; O 4.236 -3.675 -1.984; H 3.643 -4.009 -1.295; H 4.313 -2.712 -1.806; O 0.491 4.391 -0.653; H 0.709 4.027 -1.543; H -0.475 4.477 -0.647; O 3.049 -2.881 -4.398; H 2.733 -2.056 -3.966; H 3.407 -3.388 -3.636; O -1.778 -0.340 -3.735; H -2.722 -0.547 -3.791; H -1.369 -0.657 -4.583; O -0.376 -4.312 -2.630; H -0.307 -3.378 -2.321; H -1.312 -4.542 -2.528; O 1.270 2.927 -5.565; H 1.444 1.950 -5.651; H 0.384 3.061 -5.934; O 0.535 -3.705 -5.197; H 1.468 -3.484 -4.957; H 0.135 -3.985 -4.341; O 5.544 -1.414 -4.306; H 5.241 -1.105 -3.426; H 4.787 -1.958 -4.605; O 1.845 0.289 -5.607; H 2.084 0.078 -4.679; H 1.038 -0.250 -5.771; O 7.548 -3.248 -3.771; H 8.341 -2.924 -4.220; H 6.852 -2.577 -3.975"}], "run_times": ["a search by a learned potential (OrbMol-v2, with a cheap continuum), with single points by B3LYP-D4 in C-PCM water in PySCF, 3 runs (3 to 25 atoms): 18 to 259 s each on 8 vCPUs (AMD EPYC).", "relaxation of the likeliest forms by B3LYP-D4 in C-PCM water, in PySCF, 5 runs (13 to 24 atoms): 160 to 927 s each on 8 vCPUs (AMD EPYC, Intel Xeon).", "a search by a learned potential (OrbMol-v2, with a cheap continuum), with single points and forces by B3LYP-D4 in C-PCM water in PySCF (22 atoms): 365 s on 8 vCPUs (AMD EPYC).", "relaxation of the likeliest forms by B3LYP-D4 in C-PCM water, in PySCF, 2 runs (3 to 5 atoms): 17 to 28 s each on 4 vCPUs (AMD EPYC).", "vibrations by B3LYP-D4 in C-PCM water, in PySCF, 5 runs (3 to 13 atoms): 5 to 364 s each on 4 vCPUs (AMD EPYC, Intel Xeon).", "def2-TZVPD single points in PySCF, in four functionals in SMD water, and in ωB97M-V also in C-PCM and a vacuum, 16 runs (3 to 22 atoms): 11 to 767 s each on 4 vCPUs (AMD EPYC, Intel Xeon).", "vibrations by B3LYP-D4 in C-PCM water, in PySCF, 5 runs (12 to 19 atoms): 114 to 350 s each on 16 vCPUs (AMD EPYC, Intel Xeon).", "a search for forms with more bound waters by a learned potential (OrbMol-v2, with a cheap continuum), with single points by B3LYP-D4 in C-PCM water in PySCF, 2 runs (22 to 24 atoms): 85 to 133 s each on 8 vCPUs (AMD EPYC).", "a search of outer waters by a learned potential (OrbMol-v2, with a cheap continuum), 12 runs (41 to 58 atoms): 512 to 1,205 s each on 32 vCPUs (AMD EPYC, Intel Xeon).", "relaxation with outer waters by B3LYP-D4 in C-PCM water, in PySCF, 12 runs (41 to 58 atoms): 546 to 1,515 s each on 16 vCPUs (AMD EPYC, Intel Xeon).", "def2-TZVPD single points in PySCF, in three functionals in SMD water, 8 runs (41 to 55 atoms): 486 to 1,250 s each on 16 vCPUs (AMD EPYC, Intel Xeon).", "def2-TZVPD single points in PySCF, in three functionals in SMD water, 4 runs (54 to 58 atoms): 667 to 760 s each on 32 vCPUs (AMD EPYC).", "vibrations with outer waters by B3LYP-D4 in C-PCM water, in PySCF, 9 runs (41 to 55 atoms): 1,433 to 2,159 s each on 32 vCPUs (AMD EPYC, Intel Xeon).", "a search by a learned potential (OrbMol-v2, with a cheap continuum), with single points by B3LYP-D4 in C-PCM water in PySCF (18 atoms): 208 s on 16 vCPUs (AMD EPYC).", "a search by a learned potential (OrbMol-v2, with a cheap continuum), with single points and forces by B3LYP-D4 in C-PCM water in PySCF, 2 runs (18 to 24 atoms): 206 to 676 s each on 16 vCPUs (AMD EPYC, Intel Xeon)."]}